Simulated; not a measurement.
{"formula": "CrHfF6", "space_group": "I4/mmm", "property": "refractive index and optical absorption", "method": {"name": "r²SCAN+U by independent particles, moved to HSE06's gap, without excitons, local fields, phonons or spin–orbit coupling", "program": "our DFT code", "known_error": "We have no test on magnets, and in our tests on 54 other crystals with direct gaps over 1.2 eV, it missed the refractive index measured below the gap by 3% on average."}, "notes": ["The onsets share the error of HSE06's gap. In our tests on 44 magnetic insulators of 3d metals, HSE06 missed the measured gap, mostly an edge of absorption, by 0.7 eV on average, and was usually too wide.", "The remaining notes are on the crystal's structure and ground state.", "In our tests on five chlorides and bromides, the gap in r²SCAN with a U was up to 1.5 eV too narrow. We have tested no fluoride, whose gap may be several eV too narrow.", "r²SCAN+U can choose the wrong magnetic order, or give one to a crystal that really has none.", "With a U, an order of the d orbitals can distort a crystal far more than it really does."], "caution": "Some of these results are doubtful; see the notes after them.", "structure": {"cell": {"a": 5.682, "c": 8.569}, "sites": [["Cr", "2a", 0, 0, 0], ["Hf", "2b", 0, 0, 0.5], ["F", "4e", 0, 0, 0.2693], ["F", "8h", 0.2495, 0.2495, 0]], "relaxed_in": "r²SCAN+U (U = 1 eV on Cr)", "starting_structure": "a guess, made by putting other elements into another crystal's structure, and relaxing or resizing it with learned potentials"}, "values": {"refractive_index_at_long_wavelengths": 1.42, "electronic_permittivity": 2.01, "refractive_index_at_589_nm": 1.43, "birefringence_at_long_wavelengths": 0.007, "birefringence_at_589_nm": 0.007, "abbe_number": 68, "onset_of_direct_absorption_at_1_per_μm_eV": 4.09, "onset_above_band_gap_eV": 0.2, "onset_of_direct_absorption_at_10_per_μm_eV": 6.81, "direct_absorption_at_589_nm_per_μm": 0, "efficiency_of_an_ideal_solar_cell_0.5_μm_thick_by_direct_absorption_percent": 0.0}, "ground_state": {"method": "r²SCAN+U", "program": "our DFT code", "energy_above_hull_meV_per_atom": 34, "magnetic_order": "antiferromagnetic"}, "repeats": [{"of": "an absorption spectrum", "report": ["Optical spectrum by independent particles, in VASP with r²SCAN+U, on the structure that r²SCAN+U relaxed in our DFT code, without excitons, local fields, phonons or spin–orbit coupling. It takes from our DFT code what the highest bands add to ε₁. VASP's own direct gap at our DFT code's k-point is 1.89 eV, against 1.87 in our DFT code. VASP's spectrum is moved to the first run's gaps in HSE06, which weren't repeated here.", "It gives: Kane energy of the transition across the least direct gap, 0.00 eV; photon energy at which absorption reaches 1 per μm, 4.10 eV; height of the onset of absorption above the band gap, 0.22 eV; absorption coefficient at 589 nm, 0.00 per μm; refractive index at 589 nm, 1.42; birefringence at 589 nm, 0.007; electronic permittivity by independent particles, 2.00; Abbe number, 65.4; long-wave birefringence by independent particles, 0.007; limiting solar efficiency of a film 500 nm thick, 0.0%."]}], "notes_on_the_results": {"notes": ["Every transition is moved up by 2.11 eV, which makes the least direct gap 3.98 eV, as in HSE06. The band gap in HSE06 is 3.89 eV, and without phonons nothing is absorbed between the two.", "The transition across r²SCAN+U's least direct gap is forbidden or nearly so: its Kane energy 2|p|²/m is under 0.01 eV. No transition at that point up to 3.0 eV higher has a mean Kane energy of 1 eV.", "Some polarisation reaches 1 per μm at 4.06 eV, and each has done so by 5.61 eV. But they don't all reach it at once until 6.81 eV. By axis, it is first reached at 4.06 eV across c and 5.60 eV along c.", "Up to 11 eV, the mean ε₂, smoothed by 0.1 eV, has peaks of 1.1 at 6.9 eV and 0.40 at 9.6 eV.", "The shift exceeds the gap that it corrects, so the strength of the absorption near the edge is uncertain. Where that absorption is strong, the index is uncertain too, even at long wavelengths. In a magnet one shift for all transitions is crude, and those within an ion's own shell, which colour many such crystals, are missing.", "The remaining notes are on the crystal's structure and ground state.", "The crystal's relaxation began in space group Fm-3m with 8 atoms in the primitive cell, and didn't keep that symmetry.", "The lowest calculated mixture of competing phases rests on the fitted energy of Cr, with which that metal's compounds are usually off by 0.1 eV for each of its atoms, and seldom by over 0.3. Alloys and other metal-rich compounds of Cr are left out in r²SCAN+U, and one of them might lower the mixture."]}, "run_times": {"this_property": ["Our DFT code, HSE06 single point (16 atoms, 32 k-points, spin-polarised): 23 s on 16 vCPUs (AMD EPYC).", "Our DFT code, r²SCAN+U single point with independent-particle optics (16 atoms, 216 k-points, 158 bands, k·p interpolation between the k-points, spin-polarised): 86 s on 16 vCPUs (AMD EPYC).", "Our DFT code, r²SCAN+U single point with independent-particle optics (16 atoms, 216 k-points, 1 k-point for the optics, 45 empty bands, spin-polarised): 41 s on 16 vCPUs (AMD EPYC).", "Together these used 40 vCPU-minutes."]}}